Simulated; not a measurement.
{"formula": "BaGaBi", "space_group": "P3m1", "property": "band gap", "method": {"name": "HSE06, without phonons or spin–orbit coupling, but for the values that name the coupling", "program": "dft", "known_error": "In our tests on 27 semiconductors to which it gave under 1 eV, HSE06 missed the measured gap by 0.2 eV on average."}, "notes": ["HSE06's band edges were sought on its k-mesh, at points where the ground state's bands lie at or near their edges, and where its own levels pointed to a narrower gap. So a place that symmetry doesn't fix is usually taken from those bands, and is only rough.", "The change that spin–orbit coupling makes to the gap is from HSE06 made self-consistent with it.", "The gap with the coupling is the one to compare with measurement.", "In our tests on 16 gaps under 4 eV, HSE06 with the coupling was 0.2 eV narrower than measured on average, and it can be 1 eV narrower in an ionic crystal.", "Coordinates of k are in the reciprocal axes of the conventional cell."], "caution": "Some of these results are doubtful; see the notes after them.", "values": {"band_gap_eV": 0.41, "gap_type": "indirect", "valence_top_at": "near k = (0.14, 0.02, 0.3)", "conduction_bottom_at": "Γ", "least_direct_gap_eV": 0.73, "least_direct_gap_at": "near k = (0.09, 0.05, 0.43)", "band_gap_with_spin_orbit_eV": 0.05, "least_direct_gap_with_spin_orbit_eV": 0.28}, "structure": {"cell": {"a": 4.673, "c": 5.29}, "sites": [["Ba", "1a", 0, 0, 0], ["Ga", "1b", "1/3", "2/3", 0.3515], ["Bi", "1c", "2/3", "1/3", 0.558]], "relaxed_in": "r²SCAN+rVV10", "starting_structure": "a calculated one from the Alexandria database"}, "ground_state": {"method": "r²SCAN+rVV10", "program": "dft", "energy_above_hull_meV_per_atom": 59, "band_gap_eV": 0.31, "band_gap_with_spin_orbit_eV": 0.0, "magnetic_order": "none"}, "notes_on_the_results": {"notes": ["In so narrow a gap the coupling may have inverted the bands, which this calculation doesn't check."]}, "run_times": {"this_property": ["HSE06 single point with band energies (3 atoms, 144 k-points, bands at 7 k-points): 18 s on 16 vCPUs (AMD EPYC).", "HSE06+SOC single point with band energies, 5 runs (3 atoms, 144 k-points): from 81 s (bands at 3 k-points) to 2.5 min (bands at 15 k-points) on 16 vCPUs (AMD EPYC), summing to 9.4 min.", "Together these used 2.6 vCPU-hours."]}}